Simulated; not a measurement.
{"formula": "Al4Sb3As", "space_group": "P-43m", "property": "point defect", "of": {"defect": "Si on Al's site"}, "method": {"name": "r²SCAN+rVV10 supercell at one k-point, searched from several starting structures in PBEsol, corrected for its size, and set against HSE06's band edges, with the energies of the states that are stable or nearly so from a larger supercell of 96 atoms", "program": "VASP 6.6.1, with our DFT code for the band edges and the permittivity, and pydefect 0.10.1 for the correction", "known_error": "Twenty donors' levels were 0.15 eV from measured ones on average, but the seven deeper than 0.1 eV were 0.4 off and the worst 1.4; formation energies were 0.5 eV off for Schottky and Frenkel pairs, nearly all in halides, and a like calculation of neutral oxygen vacancies was 0.8 eV off; those tests had no larger supercell."}, "notes": ["Charges from +1 to −1 were calculated, in a supercell of 48 atoms whose images lie 10.5 Å apart. There, at one mean-value k-point, away from Γ, VASP relaxed ten defect structures with PBEsol, and then, with r²SCAN+rVV10, the best at each charge that the defect held. A relaxation stops, often at its first step in the second functional, once it is predicted to gain under 4 meV more in the first or 8 meV in the second, and that gain is counted. One that runs out of steps may have up to 50 meV left. The size correction (after Kumagai and Oba) uses a static permittivity of 11.3.", "A DX centre isn't ruled out, since the search has missed that deep state of charge −1 in other such donors. Only the nearest neighbours are listed, so longer bonds may be left out.", "The remaining notes are on the crystal's structure and ground state.", "Without spin–orbit coupling, a narrow gap in r²SCAN+rVV10 of a compound of Sb, Te, Hg or Tl can be too wide as well as too narrow.", "With spin–orbit coupling a gap in r²SCAN+rVV10 is usually too narrow, so it needn't be nearer the real one than the gap without."], "values": {"host_band_gap_eV": 1.42, "stable_charges": [1, 0], "transition_levels": [{"charges": "+1/0", "above_valence_band_eV": 1.4, "below_conduction_band_eV": 0.02, "kind": "shallow donor"}], "formation_energy_with_fermi_level_at_valence_band_top_eV": {"+1": 0.05, "0": 1.45, "-1": 3.25}, "formation_energy_with_fermi_level_in_mid_gap_eV": 0.76, "growth_for_these_energies": {"favours_the_defect": "most", "chemical_potentials_from_elements_at_0_K_eV": {"Si": 0.0, "Al": -0.47}, "in_equilibrium_with": ["the phases into which the crystal would decompose, in its place", "elemental Sb", "elemental Si", "solid AlAs from the Materials Project"]}}, "structure": {"cell": {"a": 6.035}, "sites": [["Al", "4e", 0.2402, 0.2402, 0.2402], ["Sb", "3c", 0, 0.5, 0.5], ["As", "1a", 0, 0, 0]], "relaxed_in": "r²SCAN+rVV10", "starting_structure": "an ordered model of a disordered alloy, made by putting other elements into a structure from the Materials Project or the Crystallography Open Database and relaxing it with the learned potential PET-OMat"}, "ground_state": {"method": "r²SCAN+rVV10", "program": "our DFT code", "energy_above_hull_meV_per_atom": 25, "magnetic_order": "none"}, "notes_on_the_results": {"notes": ["Aligned by the mean electrostatic potential, HSE06's valence-band top lies 0.21 eV below r²SCAN+rVV10's, and its conduction-band bottom 0.08 eV above r²SCAN+rVV10's, whose gap is 1.13 eV with the supercell's settings. These values leave out spin–orbit coupling, which narrows the ground state's gap by 0.18 eV. Unless it is said below, a deep level stays put while those edges move, so its depth changes by that edge's shift.", "With r²SCAN+rVV10, VASP also relaxed the states that are stable or nearly so in a larger supercell, of 96 atoms whose images lie 14.8 Å apart, and corrected them likewise. That changed their energies by +0.02 eV at +1 and +0.05 eV at 0. The results include those changes, while the structures and any other state's energy are the first cell's. Counting from the valence-band top, the first cell alone gave (+1/0) shallow, about 0.021 eV from the conduction-band bottom by a hydrogen-like model.", "The level (+1/0) is shallow: no deeper state of its electron was found by a search that began in PBEsol, and a hydrogen-like model with a calculated band mass of 0.2 free-electron masses binds it by roughly 0.021 eV. No negative state was found to be stable in the gap (though the crossing (+1/−1) lies only 0.18 eV inside the conduction band).", "At a charge of +1, it has 1 As at 2.45 Å and 3 Sb at 2.60 Å, where Al had 1 As at 2.51 Å and 3 Sb at 2.65 Å.", "At a charge of −1 it or the atoms near it can rearrange, but the best such structure that was found misses being stable by 0.38 eV where it comes nearest: it has 1 As at 2.47 Å, 2 Sb at 2.63 Å and 1 Al at 2.90 Å, where Al had 1 As at 2.51 Å and 3 Sb at 2.65 Å, and lies 1.6 Å off the site.", "These energies put the crystal 25 meV per atom above its competing phases of other formulas, which is within the functional's error, so it is taken as level with them, which narrows the chemical potentials' range or fixes them."]}, "run_times": {"this_property": ["Our DFT code, r²SCAN single point, 2 runs (8 atoms): 6 s (54 k-points) and 7 s (256 k-points) on 4 vCPUs (AMD EPYC).", "Our DFT code, r²SCAN single point with band energies, 3 runs (8 atoms): from 5 s (54 k-points, bands at 4 k-points) to 6 s (5×5×5 k-mesh, bands at 4 k-points) on 4 vCPUs (AMD EPYC), summing to 17 s.", "Our DFT code, HSE06 single point with band energies (8 atoms, 5×5×5 k-mesh, bands at 1 k-point): 32 s on 16 vCPUs (AMD EPYC).", "Our DFT code, r²SCAN DFPT Γ-point phonons, permittivity and Born charges with their ground state (8 atoms, 5×5×5 k-mesh, 5×5×5 k-mesh for the density and further k-points of its own for the field's response): 25 s on 16 vCPUs (AMD EPYC).", "pydefect, finite-size charge corrections, 10 runs: 2 s each on 4 vCPUs, summing to 20 s.", "Its runs, timed or not, include those on the perfect crystal, and any on an element, but not those behind its hull of competing phases."]}}